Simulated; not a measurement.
{"material": "amorphous Ge₄₆Se₄₉Te₅", "nominal_atomic_percent": {"Ge": 46.0, "Se": 49.0, "Te": 5.0}, "how_its_cells_were_made": "A learned potential (a NEP) cooled 6 melts of about 100 atoms (starting temperature 1200 K) at 0.7 K/ps, under 0.3 GPa, and another, PET-MAD, annealed them. VASP, in r²SCAN+rVV10 without spin, then relaxed each glass's atoms and volume at 0 K. The melts were cooled under a load, which was chosen to bring six trial glasses near their measured densities. So fast a quench leaves more disorder than a real glass has, and the composition may really crystallise or unmix.", "cell": "Number 4 of 6. One cell's values scatter about the glass's.", "atoms_in_the_cell": {"Ge": 46, "Se": 49, "Te": 5}, "structure": {"method": "A learned potential's quench, last relaxed in r²SCAN+rVV10 by our DFT code.", "cubic_cell_side_angstrom": 13.985, "positions_angstrom": {"Ge": [[7.14, 11.82, 8.4], [5.63, 13.16, 5.61], [7.49, 4.53, 6.8], [3.59, 2.58, 12.73], [1.65, 0.81, 12.91], [7.25, 3.64, 9.13], [1.34, 7.81, 10.39], [11.94, 4.79, 8.54], [9.93, 11.41, 1.48], [0.14, 8.88, 1.84], [1.98, 0.09, 6.07], [7.99, 0.11, 7.89], [8.61, 12.31, 11.77], [4.22, 9.32, 9.27], [0.72, 4.26, 11.66], [13.64, 12.13, 12.12], [5.1, 0.72, 9.82], [9.23, 11.56, 5.15], [3.18, 10.72, 4.64], [6.42, 6.48, 4.21], [8.63, 5.0, 13.07], [2.03, 11.62, 0.94], [9.6, 6.97, 1.75], [2.09, 4.45, 1.39], [4.51, 6.38, 11.24], [12.52, 13.58, 2.26], [11.04, 7.07, 13.56], [6.16, 3.44, 1.58], [9.87, 7.05, 5.52], [10.26, 4.89, 4.55], [4.42, 9.96, 2.52], [0.63, 2.14, 10.17], [13.07, 13.17, 7.49], [9.77, 1.23, 0.93], [8.46, 1.27, 4.5], [7.36, 1.37, 12.6], [7.27, 7.65, 1.14], [9.25, 9.88, 12.12], [11.08, 10.74, 8.75], [0.16, 2.83, 6.16], [2.57, 6.9, 3.96], [3.39, 6.43, 7.48], [13.31, 6.35, 5.71], [2.47, 0.43, 9.69], [12.7, 8.64, 11.35], [12.28, 4.32, 1.22]], "Se": [[5.56, 6.02, 1.76], [6.23, 1.22, 6.63], [11.87, 11.32, 2.96], [11.69, 7.53, 7.01], [11.03, 9.68, 13.79], [2.05, 8.55, 8.09], [3.38, 8.72, 11.58], [8.72, 1.77, 9.4], [4.97, 0.51, 12.37], [13.49, 10.64, 10.1], [13.31, 6.48, 0.34], [9.78, 13.82, 6.24], [8.94, 4.79, 2.63], [5.76, 4.27, 5.25], [5.04, 11.57, 7.26], [7.5, 0.63, 1.01], [6.56, 11.33, 10.59], [2.13, 12.75, 11.56], [10.22, 12.71, 9.99], [4.34, 7.75, 5.3], [0.82, 10.1, 13.56], [12.57, 4.81, 4.02], [0.21, 2.85, 1.38], [4.97, 3.23, 9.6], [2.3, 4.59, 3.93], [13.8, 13.81, 5.17], [1.22, 11.05, 3.14], [5.4, 7.07, 8.93], [7.17, 12.54, 3.97], [3.79, 2.51, 1.26], [0.36, 5.08, 7.44], [2.5, 2.21, 6.88], [8.55, 10.33, 7.25], [10.3, 8.77, 10.16], [6.72, 9.35, 2.76], [13.4, 1.06, 11.96], [10.65, 1.49, 3.12], [9.55, 3.29, 6.15], [12.59, 5.27, 10.81], [4.35, 11.48, 0.69], [1.21, 13.81, 1.07], [11.05, 13.31, 0.11], [6.49, 3.75, 13.08], [10.15, 8.45, 3.65], [1.63, 12.73, 8.04], [0.63, 8.08, 4.79], [7.99, 6.91, 6.95], [3.58, 13.39, 4.34], [2.33, 5.54, 10.17]], "Te": [[12.7, 1.85, 8.4], [10.5, 2.95, 13.06], [8.67, 5.39, 10.4], [7.0, 8.49, 12.69], [2.79, 7.93, 1.56]]}}, "density": {"method": "The volume that VASP's r²SCAN+rVV10 gave after the learned potential's quench.", "known_error": "It was about 4% under the measured density in 32 chalcogenide glasses and films.", "g_per_cm3": 4.76}, "thermal_conductivity": {"method": "Calculated by the harmonic theory of Allen and Feldman, in r²SCAN+rVV10 without spin, by our plane-wave PAW DFT code. That relaxed the cell's atoms again at its volume, to 0.003 eV/Å, and found its force constants by perturbation theory, at 300 eV and Γ. They were interpolated to 4×4×4 wavevectors, with the long-ranged forces of the Born charges. A mode's diffusivity sums its couplings to the others by the heat flux, and we gave that sum's delta function a Gaussian's standard deviation of 0.39 meV, which is four spacings of the lower half of the modes. The modes have Bose–Einstein statistics, and the structure is frozen at every temperature. Anharmonicity, the long free paths of sound waves, any electrons' heat and a film's interfaces are left out.", "known_error": "It usually reads low, and it failed its check on changes. For about 35 chalcogenide glasses and films at room temperature, it gave a median of about 0.75 of the measured value, and 0.6 to 1.15 for eight in ten. Most bulk selenides read about 0.7, as did Ge₂Sb₂Te₅, the best-measured film, while one laboratory's films and two Te-rich glasses mostly read high. It followed the changes among bulk Ge–Ga–Se glasses, but among like tellurides it did worse than assuming none. Other temperatures are unchecked, and many such glasses soften or crystallise below 600 K.", "at_300_k_w_per_m_k": 0.173, "along_x_y_and_z_at_300_k_w_per_m_k": [0.181, 0.165, 0.173], "by_temperature_w_per_m_k": {"100 K": 0.155, "150 K": 0.165, "200 K": 0.169, "250 K": 0.172, "300 K": 0.173, "400 K": 0.174, "500 K": 0.175, "600 K": 0.175}}, "dielectric_response": {"method": "Perturbation theory in r²SCAN+rVV10 by our DFT code, on one shifted k-point, with the ions' part from the harmonic modes at Γ. One soft mode can dominate that part in a cell.", "known_error": "These weren't checked against measurements, and defect levels in a quenched cell's gap can inflate them. In 99 chalcogenide cells the electronic constant was a median 6% above that of a method in VASP, and the static one 9%. In this cell, the program warned that the k-points may be too few for this response.", "electronic_dielectric_constant": 10.5, "static_dielectric_constant": 19.6, "mean_born_charges_e": {"Ge": 2.19, "Se": -1.91, "Te": -1.39}}, "run_times": ["r²SCAN+rVV10 relaxation, perturbation theory with a field and Allen–Feldman sums in our DFT code (100 atoms): 897 s on 16 vCPUs (AMD EPYC)."]}